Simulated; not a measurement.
{"formula": "InVF4", "space_group": "C2/c", "property": "effective masses", "method": {"name": "r²SCAN+U without spin–orbit coupling or phonons, as the bare bands' conductivity masses, averaged over each edge's carriers at 300 K", "program": "The DFT code and BoltzTraP2 26.3.1"}, "notes": ["A carrier's mass is the harmonic mean over directions.", "The distance to the next band is the least at one k-point, among the states within 0.1 eV of the edge.", "Spin–orbit coupling on its heavy atoms can change the masses markedly.", "The moments are held in their order, which a real crystal may have lost at 300 K. Another order, even of nearly the same energy, can halve or double a heavy mass.", "Values are capped at 50 mₑ. A heavier mass is only rough, and the interpolation's noise can make it far too light.", "These masses can depend strongly on the U, and with the same U two codes differed by a quarter in one of our tests. Real carriers in such a crystal may hop as small polarons, which are left out.", "Coordinates of k are in the reciprocal axes of the conventional cell.", "The remaining notes are on the crystal's structure and ground state.", "In our tests on five chlorides and bromides, the gap in r²SCAN with a U was up to 1.5 eV too narrow. We have tested no fluoride, whose gap may be several eV too narrow.", "r²SCAN+U can choose the wrong magnetic order, or give one to a crystal that really has none."], "caution": "Some of these results are doubtful; see the notes after them.", "values": {"electron_mass_mₑ": 24, "electron_masses_by_direction_mₑ": {"normal to the ab plane": 15, "along b": 23, "along a": "over 50"}, "electron_density_of_states_mass_mₑ": 18, "effective_density_of_conduction_states_at_300_K_per_cm3": 2e+21, "conduction_bottom_at": "Γ", "distance_to_the_next_conduction_band_of_its_spin_eV": 1.15, "hole_mass_mₑ": 1.2, "hole_masses_by_direction_mₑ": {"at 7° from c": 0.59, "along b": 1.9, "at 7° from the normal to the bc plane": 4.5}, "hole_density_of_states_mass_mₑ": 2.1, "effective_density_of_valence_states_at_300_K_per_cm3": 7.5e+19, "valence_top_at": "zone-boundary point k = (1, 0, 0)", "distance_to_the_next_valence_band_of_its_spin_eV": 0.82}, "structure": {"cell": {"a": 13.287, "b": 5.118, "c": 5.466, "beta": 107.52}, "sites": [["In", "4e", 0, 0.2329, 0.25], ["V", "4c", 0.25, 0.25, 0], ["F", "8f", 0.1106, 0.3847, 0.9284], ["F", "8f", 0.2089, 0.0555, 0.6817]], "relaxed_in": "r²SCAN+U (U = 1 eV on V)", "starting_structure": "a calculated one from the Alexandria database"}, "ground_state": {"method": "r²SCAN+U", "program": "dft", "energy_above_hull_meV_per_atom": 0, "magnetic_order": "antiferromagnetic"}, "notes_on_the_results": {"notes": ["Electrons, whose edge lies at Γ: 15.3 mₑ normal to the ab plane, 22.9 along b and 68 along a, with a harmonic mean of 24.3. Their density-of-states mass, with all bands and valleys, is 18.3 mₑ. At the edge's own wavevector, the next band of its spin lies 1.20 eV higher. Among the states within 0.1 eV of the edge, that vertical distance falls to about 1.15 eV.", "HSE06 puts the valence top at Γ, so the holes' masses may differ from these.", "The gap of these bands, 1.06 eV, is well under HSE06's, 2.14, but HSE06 can overstate the gaps of such compounds, so either may be the nearer."], "on_the_method": {"known_error": "We have no test on magnets or on bands as narrow as its electrons', whose masses depend strongly on the functional and the U, and whose real carriers often hop as small polarons."}}, "run_times": {"this_property": ["r²SCAN+U single point with band energies, 5 runs (12 atoms, 243 k-points, spin-polarised): from 21 s (bands at 266 k-points) to 29 s (bands at 320 k-points) on 16 vCPUs (AMD EPYC), summing to 2.0 min.", "BoltzTraP2, band interpolation and Boltzmann transport (12 atoms, 4 bands, 691 irreducible k-points): 10 s on 4 vCPUs (Intel Xeon).", "Together these used 33 vCPU-minutes."]}}